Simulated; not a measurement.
{"series": "Capture at the levels of Mg_Si–C_i in 4H-SiC", "what_changes": "the charge", "about": "These values are gathered from the members' own records, and the series may have further members that aren't given here. A pair of members is compared in the methods that have both. The methods disagree on it if two put it in opposite orders, each by more than any stated margin, and it's otherwise too close to tell if one is within that margin. Signs are counted likewise. A percentage is null where the mean size is within the margin. Agreement between methods doesn't show that they're right.", "quantities": [{"quantity": "the level above the valence band, in eV", "methods_and_checks": ["DFT, in supercells of 120 to 224 sites, with the screened hybrid HSE06, r²SCAN with 1/ε∞ of exact exchange (DD-r²SCAN), the middle-range hybrid HISS and plain r²SCAN. Each has its own band edges and its own curves, along the line between the two charges' minima. A small v is a vacancy. HSE06's levels passed their lab check, missing 55 measured ones, mostly in Si, Ge and GaN, by 0.13 eV on average (10% of the gap), while HISS's and r²SCAN's failed it. HSE06's differences within a host missed by 0.14 eV, nearly their own mean size, its only three in oxides were about 0.4 eV too shallow, and no gate oxide or silicon nitride was checked."], "members": [{"member": "(0/-1)", "note": "It lies on the quasi-cubic site of Si. Its own record has further notes.", "HSE06": 1.88, "DD-r²SCAN": 1.98, "HISS": 2.13, "r²SCAN": 1.52}, {"member": "(-1/-2)", "note": "It lies on the quasi-cubic site of Si.", "HSE06": 2.51, "DD-r²SCAN": 2.68, "HISS": 2.86, "r²SCAN": 2.14}], "agreement": {"margin": 0.03, "all methods": {"on_each_member's_sign": {"disagree": 0}, "on_each_pair's_order": {"disagree": 0}}, "DD-r²SCAN against HSE06": {"on_each_member's_sign": {"disagree": 0}, "on_each_pair's_order": {"disagree": 0}, "mean_difference": 0.135, "mean_absolute_difference_as_percent_of_the_mean_size": 6.2, "mean_absolute_difference_in_changes_between_members_as_percent_of_their_mean_size": 11.1}, "HISS against HSE06": {"on_each_member's_sign": {"disagree": 0}, "on_each_pair's_order": {"disagree": 0}, "mean_difference": 0.3, "mean_absolute_difference_as_percent_of_the_mean_size": 13.7, "mean_absolute_difference_in_changes_between_members_as_percent_of_their_mean_size": 15.9}, "r²SCAN against HSE06": {"on_each_member's_sign": {"disagree": 0}, "on_each_pair's_order": {"disagree": 0}, "mean_difference": -0.365, "mean_absolute_difference_as_percent_of_the_mean_size": 16.6, "mean_absolute_difference_in_changes_between_members_as_percent_of_their_mean_size": 1.6}}}, {"quantity": "the mean of the two charges' relaxation energies, in eV", "methods_and_checks": ["DFT, in supercells of 120 to 224 sites, with the screened hybrid HSE06, r²SCAN with 1/ε∞ of exact exchange (DD-r²SCAN), the middle-range hybrid HISS and plain r²SCAN. Each has its own band edges and its own curves, along the line between the two charges' minima. A small v is a vacancy. These missed their lab check: 20 in HSE06, mostly in GaN, were too large by 0.17 eV on average (53% of their mean), as an offset and not a factor, though changes within a host were good to 28%."], "members": [{"member": "(0/-1)", "note": "It lies on the quasi-cubic site of Si. Its own record has further notes.", "HSE06": 0.73, "DD-r²SCAN": 0.73, "HISS": 0.8, "r²SCAN": 0.67}, {"member": "(-1/-2)", "note": "It lies on the quasi-cubic site of Si.", "HSE06": 0.51, "DD-r²SCAN": 0.52, "HISS": 0.59, "r²SCAN": 0.46}], "agreement": {"margin": 0.03, "all methods": {"on_each_member's_sign": {"disagree": 0}, "on_each_pair's_order": {"disagree": 0}}, "DD-r²SCAN against HSE06": {"on_each_member's_sign": {"disagree": 0}, "on_each_pair's_order": {"disagree": 0}, "mean_difference": 0.005, "mean_absolute_difference_as_percent_of_the_mean_size": 0.8, "mean_absolute_difference_in_changes_between_members_as_percent_of_their_mean_size": 4.5}, "HISS against HSE06": {"on_each_member's_sign": {"disagree": 0}, "on_each_pair's_order": {"disagree": 0}, "mean_difference": 0.075, "mean_absolute_difference_as_percent_of_the_mean_size": 12.1, "mean_absolute_difference_in_changes_between_members_as_percent_of_their_mean_size": 4.5}, "r²SCAN against HSE06": {"on_each_member's_sign": {"disagree": 0}, "on_each_pair's_order": {"disagree": 0}, "mean_difference": -0.055, "mean_absolute_difference_as_percent_of_the_mean_size": 8.9, "mean_absolute_difference_in_changes_between_members_as_percent_of_their_mean_size": 4.5}}}, {"quantity": "the classical barrier to capturing a hole, in eV, where the level is in the gap and the curves give one under 2.5", "methods_and_checks": ["DFT, in supercells of 120 to 224 sites, with the screened hybrid HSE06, r²SCAN with 1/ε∞ of exact exchange (DD-r²SCAN), the middle-range hybrid HISS and plain r²SCAN. Each has its own band edges and its own curves, along the line between the two charges' minima. A small v is a vacancy. These missed their lab check: half of 16 in HSE06 were 0.12 to 2.3 eV where the measured activation energy is under 0.09, so a high one doesn't show that the real capture is slow."], "members": [{"member": "(0/-1)", "note": "It lies on the quasi-cubic site of Si. Its own record has further notes."}, {"member": "(-1/-2)", "note": "It lies on the quasi-cubic site of Si. HSE06's is over 2.5. r²SCAN's rests on an extended curve."}]}]}